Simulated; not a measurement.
{"formula": "La3Zn4Al2", "space_group": "C2/m", "property": "Bader charges", "method": {"name": "r²SCAN, with Bader's analysis of the density", "program": "our DFT code", "known_error": "In our tests on over 100 crystals, our DFT code's and VASP's mean charges of an element differed by 0.01 e in the median, and by about 0.3 e at most, in perchlorates, where our DFT code's match a calculation with all the electrons."}, "notes": ["Sites are numbered by element in the order of the structure's list, and are given only where an element's atoms differ by 0.05 e or more.", "A Bader charge is not an oxidation state: in a salt it's usually smaller, and in an alloy it also counts how the atoms share the space.", "Our own script averages the atoms' charges, and gives any maximum of the density on a bond between two like atoms of a non-metal or metalloid to those atoms.", "Electrons between the atoms, as in an electride, count as an atom's unless the density has a maximum there.", "The remaining notes are on the crystal's structure and ground state.", "r²SCAN can give a metal moments that are too large, or that the real one lacks, and can choose the wrong order."], "structure": {"cell": {"a": 11.202, "b": 4.582, "c": 8.754, "beta": 109.28}, "sites": [["La", "2a", 0, 0, 0], ["La", "4i", 0.3533, 0, 0.3215], ["Zn", "4i", 0.0899, 0, 0.4178], ["Zn", "4i", 0.2767, 0, 0.9415], ["Al", "4i", 0.3545, 0, 0.6938]], "relaxed_in": "r²SCAN", "starting_structure": "a calculated one from the Alexandria database"}, "values": {"mean_charges_e": {"La": 1.34, "Zn": -0.94, "Al": -0.14}, "charges_of_unlike_sites_e": {"La1": 1.4, "La2": 1.32}, "mean_basin_volumes_Å3": {"La": 24.4, "Zn": 24.0, "Al": 21.5}}, "ground_state": {"method": "r²SCAN", "program": "our DFT code", "energy_above_hull_meV_per_atom": 32, "magnetic_order": "ferromagnetic"}, "run_times": {"this_property": ["Our DFT code, r²SCAN single point with Bader charges (9 atoms, 512 k-points, spin-polarised): 68 s on 16 vCPUs (AMD EPYC)."]}}